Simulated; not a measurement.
{"formula": "TlPrTe2", "space_group": "R-3m", "property": "electric field gradients and quadrupole couplings", "method": {"name": "r²SCAN+rVV10", "program": "our DFT code", "known_error": "In our tests on 74 crystals, 83 quadrupole couplings of various elements lay typically 10% from the measured ones, and within 25% four times in five, though small ones can be far off."}, "notes": ["The gradients are for atoms at rest. Vzz is the tensor's principal value of largest size.", "Spin–orbit coupling is left out, which can move the gradients at and beside Tl and Te. In our tests it moved some heavy elements' by next to nothing, and Bi's in Bi₂Se₃ by over half.", "We haven't compared a gradient at Tl with measurement, so the known error doesn't cover it.", "The remaining notes are on the crystal's structure and ground state.", "Pr is calculated as trivalent, with its 4f electrons held in the core, so their moment and levels are left out. Its PAW file is pslibrary's, regenerated with an added f projector that was set by agreement with VASP.", "Without spin–orbit coupling, a narrow gap in r²SCAN+rVV10 of a compound of Sb, Te, Hg or Tl can be too wide as well as too narrow.", "With spin–orbit coupling a gap in r²SCAN+rVV10 is usually too narrow, so it needn't be nearer the real one than the gap without.", "The ground state's values with spin–orbit coupling are our DFT code's without it, plus the changes that VASP finds in r²SCAN, since our DFT code can't add it with our PAW files that hold 4f electrons in the core."], "caution": "The crystal's structure or ground state is in some doubt; see the notes after the results.", "structure": {"cell": {"a": 4.561, "c": 24.214}, "sites": [["Tl", "3a", 0, 0, 0], ["Pr", "3b", 0, 0, 0.5], ["Te", "6c", 0, 0, 0.2418]], "relaxed_in": "r²SCAN+rVV10", "starting_structure": "a calculated one from the Materials Project"}, "values": {"sites": {"Tl": {"Vzz_1e21_V_per_m2": -1.99, "asymmetry": 0.0}, "Pr": {"Vzz_1e21_V_per_m2": null}, "Te": {"Vzz_1e21_V_per_m2": 2.85, "asymmetry": 0.0, "Vzz_axis": "along c"}}}, "ground_state": {"method": "r²SCAN+rVV10", "program": "our DFT code", "energy_above_hull_meV_per_atom": 0, "magnetic_order_without_4f_moments": "none"}, "notes_on_the_results": {"notes": ["In 10²¹ V/m², Vzz comes out as −0.33 (asymmetry 0.00) at Pr. That isn't given as a value, since the 4f electrons are frozen as a round shell, which leaves out their own gradient.", "By Löwdin's projections, Te's p orbital along the axis of Vzz holds 1.50 electrons, and the two across it 1.54 each on average. These counts move charge from anions to cations, so they compare only between sites with like neighbours, and to about 0.03 electron. In our tests an imbalance of under 0.2 electron followed the gradient poorly.", "The remaining notes are on the crystal's structure and ground state.", "The ground state's band edges weren't searched for again with spin–orbit coupling, so its gap with that may be too wide."]}, "run_times": {"this_property": ["Our DFT code, r²SCAN+rVV10 single point with electric field gradients (4 atoms, 256 k-points): 8 s on 4 vCPUs (AMD EPYC).", "Our DFT code, r²SCAN+rVV10 single point (4 atoms, 256 k-points): 11 s on 4 vCPUs (AMD EPYC).", "Together these used 76 vCPU-seconds."]}}